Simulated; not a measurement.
{"formula": "K3CdH5", "space_group": "I4/mcm", "property": "band gap under pressure", "method": {"name": "r²SCAN, from cells of slightly less and more volume with the shape and atoms relaxed, at 0 K", "program": "dft", "known_error": "In our tests of r²SCAN on nine mostly stiff crystals without moments, the gap's dE/d ln V was on average 1.0 eV from the measured one and its dE/dP 7 meV per GPa, though a soft crystal's error per GPa can be many times that."}, "notes": ["The remaining notes are on the crystal's structure and ground state.", "The gap in r²SCAN is typically 20 to 30% too narrow, by our tests."], "caution": "Some of these results are doubtful; see the notes after them.", "structure": {"cell": {"a": 7.592, "c": 11.686}, "sites": [["K", "4a", 0, 0, 0.25], ["K", "8h", 0.1798, 0.6798, 0], ["Cd", "4b", 0, 0.5, 0.25], ["H", "4c", 0, 0, 0], ["H", "16l", 0.1345, 0.6345, 0.3449]], "relaxed_in": "r²SCAN", "starting_structure": "a calculated one from the Alexandria database"}, "values": {"gap_slope_with_pressure_meV_per_GPa": -3.4, "gap_slope_with_log_volume_eV": 0.06, "least_direct_gap_slope_with_log_volume_eV": -0.17, "hydrostatic_bulk_modulus_GPa": 16.7}, "ground_state": {"method": "r²SCAN", "program": "dft", "energy_above_hull_meV_per_atom": 0, "band_gap_eV": 3.95, "magnetic_order": "none"}, "notes_on_the_results": {"notes": ["With 2% less and more volume (steps of 0.02 in ln V), and the shape and atoms relaxed, the pressure changes by +0.35 and −0.32 GPa, which is a bulk modulus of 16.7 GPa. Each 1% of volume changes a by 0.40% and c by 0.21%.", "The r²SCAN gap changes by −1 meV when squeezed and by +1 meV when stretched, so dE/d ln V is 0.06 eV and dE/dP is −3.4 meV per GPa.", "The least direct gap changes by +3 meV when squeezed and by −4 meV when stretched, so its dE/d ln V is −0.17 eV and its dE/dP is 10.3 meV per GPa.", "A slope of under 1 eV in the volume is within the method's error, so even its sign is unsure."]}, "run_times": {"this_property": ["r²SCAN relaxation in a fixed cell, 5 runs (18 atoms, 5×5×5 k-mesh): from 7 s (3 steps) to 11 s (1 step) on 16 vCPUs (Intel Xeon), summing to 44 s.", "r²SCAN single point with band energies, 3 runs (18 atoms, 3×3×3 k-mesh, bands at 34 k-points): 12 to 16 s each on 4 vCPUs (Intel Xeon), summing to 44 s.", "Together these used 15 vCPU-minutes."]}}